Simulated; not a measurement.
{"formula": "Ca(H2PO2)2", "space_group": "C2/c", "property": "dielectric response", "method": {"name": "r²SCAN perturbation theory for the field, and r²SCAN+rVV10 finite displacements for the vibrations, at 0 K", "program": "dft"}, "notes": ["Any group that turns in the real crystal, and would add to the static permittivity, is held here in one orientation.", "The indices and the reflectance, at normal incidence, hold well below the gap and above the vibrations, and the polarisability is by Clausius and Mossotti's relation. A single permittivity is a mean over directions, and the single index and the reflectance follow from the mean electronic permittivity. The principal indices are listed lowest first, and the birefringence is their spread.", "Tensors have x along a and y in the plane of a and b, and a Born tensor is that of the atom at its site's listed position, with a row for each direction of the field. An element's sites are numbered in the structure's order.", "The listed frequencies are harmonic, at Γ and transverse, with each degenerate set given once. Stability away from Γ wasn't calculated.", "The remaining notes are on the crystal's structure and ground state.", "The gap in r²SCAN+rVV10 is typically 20 to 30% too narrow, by our tests."], "structure": {"cell": {"a": 14.968, "b": 5.665, "c": 6.483, "beta": 102.4}, "sites": [["Ca", "4e", 0, 0.1712, 0.25], ["H", "8f", 0.1735, 0.2211, 0.9357], ["H", "8f", 0.2239, 0.3104, 0.6473], ["P", "8f", 0.1439, 0.3113, 0.7296], ["O", "8f", 0.0768, 0.1326, 0.6075], ["O", "8f", 0.1114, 0.439, 0.2406]], "relaxed_in": "r²SCAN+rVV10", "starting_structure": "a calculated one from the Materials Project"}, "values": {"static_permittivity": 5.01, "electronic_permittivity": 2.53, "ionic_permittivity": 2.48, "refractive_index": 1.59, "principal_refractive_indices": [1.565, 1.595, 1.608], "birefringence": 0.043, "reflectance_below_the_gap": 0.052, "electronic_polarisability_Å3_per_formula_unit": 10.8, "static_permittivity_tensor": [[4.09, 0, -0.41], [0, 4.87, 0], [-0.41, 0, 6.07]], "electronic_permittivity_tensor": [[2.49, 0, 0.05], [0, 2.59, 0], [0.05, 0, 2.5]], "born_charges_e": [{"site": "Ca", "mean": 2.5, "tensor": [[2.47, 0, 0.11], [0, 2.7, 0], [0.03, 0, 2.33]]}, {"site": "H1", "mean": -0.24, "tensor": [[-0.2, 0.03, -0.07], [0.01, -0.21, 0.07], [-0.05, 0.07, -0.3]]}, {"site": "H2", "mean": -0.24, "tensor": [[-0.31, -0.04, 0.06], [-0.04, -0.2, -0.01], [0.05, 0, -0.21]]}, {"site": "P", "mean": 2.36, "tensor": [[2.12, 0.01, 0.3], [0.08, 2.88, 0.31], [0.27, 0.38, 2.08]]}, {"site": "O1", "mean": -1.61, "tensor": [[-1.49, -0.56, -0.37], [-0.59, -1.72, -0.28], [-0.36, -0.33, -1.62]]}, {"site": "O2", "mean": -1.52, "tensor": [[-1.36, -0.55, 0.03], [-0.6, -2.09, 0.08], [0.07, 0.08, -1.11]]}], "infrared_active_frequencies_cm-1": [92, 122, 126, 128, 151, 156, 186, 207, 285, 296, 315, 316, 446, 458, 800, 811, 925, 925, 1033, 1043, 1081, 1093, 1142, 1148, 1171, 1181, 2407, 2408, 2416, 2419], "permittivity_that_each_adds": [0.03, 0.0, 0.03, 0.17, 0.69, 0.21, 0.07, 0.03, 0.14, 0.28, 0.13, 0.26, 0.08, 0.04, 0.05, 0.0, 0.0, 0.0, 0.09, 0.01, 0.0, 0.01, 0.01, 0.0, 0.01, 0.12, 0.01, 0.0, 0.01, 0.0], "other_optical_frequencies_cm-1": [66, 71, 99, 104, 124, 146, 156, 172, 179, 194, 251, 277, 281, 297, 309, 454, 471, 815, 828, 926, 930, 1058, 1079, 1089, 1092, 1158, 1162, 1177, 1179, 2411, 2414, 2429, 2433], "highest_polar_longitudinal_frequency_cm-1": 2424}, "ground_state": {"method": "r²SCAN+rVV10", "program": "dft", "energy_above_hull_meV_per_atom": 52, "magnetic_order": "none"}, "notes_on_the_results": {"notes": ["Light that passes straight through the layers has indices of 1.574 and 1.608, which differ by 0.034.", "For a field straight across the layers the static permittivity is 4.01. Of the 2.48 that the ions add to the mean permittivity, 0.69 comes from the vibration at 151 cm⁻¹ (kinetic energy 48% O, 26% P and 24% H), 0.28 from that at 296 cm⁻¹ (55% O and 37% Ca) and 0.26 from that at 316 cm⁻¹ (72% Ca and 17% O). The lowest vibration that adds 0.1 or more is at 128 cm⁻¹ (45% O, 29% Ca and 19% P), and adds 0.17. The polar vibrations' mean frequency, weighted by what each adds and taken over inverse squares, is 198 cm⁻¹. That leaves out those under 128 cm⁻¹, which together add only 0.06.", "The lowest optical vibration's kinetic energy is 89% O, and the highest one's 97% H.", "The structure's symmetry forbids piezoelectricity."], "on_the_method": {"known_error": "In our tests against measurements, in r²SCAN, electronic permittivities of main-group and closed-shell compounds were typically 4% too high (65 crystals), and static ones under 20 were 4% off (85, mostly measured at room temperature), but no tested crystal was molecular or hydrogen-bonded."}}, "run_times": {"this_property": ["r²SCAN+rVV10 finite-difference Γ-point phonons with their ground state (22 atoms, 48 k-points): 94 s on 16 vCPUs (AMD EPYC).", "r²SCAN DFPT permittivity and Born charges with their ground state (22 atoms, 48 k-points, further k-points of its own for the field's response): 11 s on 16 vCPUs (AMD EPYC).", "Together these used 28 vCPU-minutes."]}}